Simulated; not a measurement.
{"formula": "C4H16Cl2CuN4O8", "space_group": "P-1", "property": "relaxed structure and formation energy", "method": {"name": "r²SCAN+rVV10", "program": "dft", "known_error": "On molecular and organic crystals with hydrogen in our tests, none with a Hubbard U, it put 14 formation energies 0.1 eV per atom below their measured enthalpies, and made volumes 5% too small, on average. Its competing phases and elements may have used any of our builds. Put on one zero, their energies agreed within 0.13 meV per atom in nine of ten, but about one magnetic run in fifty ended in another state."}, "notes": ["The hull is built from a list of measured and predicted phases of these elements, in the same method. Most of those were relaxed by a learned potential and then loosely by DFT, which in a few left the potential's cell as it was.", "In our tests the cohesive energies of 22 transition metals missed by 0.4 eV per atom on average, and a compound carries its elements' errors in proportion.", "The formation energy leaves out zero-point energy, which matters with so much hydrogen, and in our tests those of compounds rich in N–H bonds lay 0.06 to 0.19 eV per atom below their measured enthalpies.", "The cohesive energy is relative to free atoms, and not to free molecules.", "An organic compound can lie far above the hull and still keep, since its bonds change only over high barriers.", "The groups are judged by their atoms' distances, and leave out bonds to metals.", "A label such as N1 counts that element's sites, in the structure's order.", "The formation energy is relative to N₂ molecules, H₂ molecules, fcc Cu, graphite, O₂ molecules and Cl₂ molecules.", "Our list of phases has no other structure of this formula, so none was compared.", "Without a U, the gap in r²SCAN+rVV10 of a compound with moments on an open d shell can be several times too narrow.", "r²SCAN+rVV10 can choose the wrong magnetic order, or give one to a crystal that really has none."], "caution": "Some of these results are doubtful; see the notes after them.", "structure": {"cell": {"a": 5.561, "b": 7.616, "c": 7.812, "alpha": 74.18, "beta": 79.67, "gamma": 75.87}, "sites": [["N", "2i", 0.0999, 0.2478, 0.9034], ["N", "2i", 0.1107, 0.9546, 0.2444], ["H", "2i", -0.0372, 0.348, 0.9468], ["H", "2i", -0.0106, 0.0455, 0.31], ["H", "2i", 0.0879, 0.7416, 0.4869], ["H", "2i", 0.1378, 0.4309, 0.6439], ["H", "2i", 0.2602, 0.2521, 0.9465], ["H", "2i", 0.2701, 0.6693, 0.2983], ["H", "2i", 0.284, 0.9807, 0.2347], ["H", "2i", 0.2957, 0.1959, 0.6607], ["Cu", "1a", 0, 0, 0], ["C", "2i", 0.0992, 0.7602, 0.3426], ["C", "2i", 0.1251, 0.2862, 0.7061], ["O", "2i", 0.2535, 0.3486, 0.2543], ["O", "2i", 0.3461, 0.5751, 0.8432], ["O", "2i", 0.3927, 0.8419, 0.6097], ["O", "2i", 0.4362, 0.839, 0.9062], ["Cl", "2i", 0.4812, 0.7244, 0.775]], "relaxed_in": "r²SCAN+rVV10", "before_relaxation": {"source": "a measured one from the Crystallography Open Database", "space_group": "P-1", "cell": {"a": 5.71, "b": 7.802, "c": 7.953, "alpha": 75.32, "beta": 79.17, "gamma": 77.97}, "sites": [["N", "2i", 0.1035, 0.2424, 0.9185], ["N", "2i", 0.1057, 0.9455, 0.2392], ["H", "2i", 0.001, 0.328, 0.963], ["H", "2i", 0.012, 0.003, 0.305], ["H", "2i", 0.0891, 0.7322, 0.4476], ["H", "2i", 0.1133, 0.4263, 0.6865], ["H", "2i", 0.244, 0.267, 0.952], ["H", "2i", 0.2474, 0.6791, 0.2781], ["H", "2i", 0.251, 0.975, 0.242], ["H", "2i", 0.2643, 0.2366, 0.6693], ["Cu", "1a", 0, 0, 0], ["C", "2i", 0.1003, 0.7525, 0.3211], ["C", "2i", 0.1161, 0.2977, 0.7255], ["O", "2i", 0.2747, 0.3214, 0.2738], ["O", "2i", 0.3487, 0.5898, 0.8398], ["O", "2i", 0.3765, 0.8362, 0.6062], ["O", "2i", 0.4295, 0.855, 0.8848], ["Cl", "2i", 0.4721, 0.7373, 0.7629]]}}, "values": {"formation_energy_eV_per_atom": -0.274, "energy_above_hull_meV_per_atom": 600, "cohesive_energy_eV_per_atom": 3.62, "band_gap_eV": 1.77, "gap_is_direct": false, "least_direct_gap_eV": 2.51, "density_g_per_cm3": 2.07, "volume_Å3_per_atom": 8.76, "magnetic_order": "ferromagnetic", "kind_of_order_is_decided_in_this_method": false, "net_moment_μB_per_formula_unit": 1.0, "covalent_groups_of_non_metals_per_formula_unit": {"C2H8N2": 2, "ClO4": 2}, "dimensions_of_bonding": 0, "is_polar": false, "nearest_neighbours_Å": {"N–H": 1.02, "H–C": 1.09, "O–Cl": 1.44, "N–Cu": 2.01}, "neighbours": {"N1 and N2": "2 H at 1.02 Å (107° apart), 1 C at 1.48 Å and 1 Cu at 2.01 to 2.03 Å (C–N–Cu 107 to 108°)", "H1, H2 and H5": "1 N at 1.02 Å, facing 1 O at 2.08 to 2.24 Å (N–H···O 146 to 158°)", "H3, H4, H6 and H8": "1 C at 1.09 Å", "H7": "1 N at 1.02 Å, facing 1 O at 2.26 Å (N–H···O 148°)", "Cu": "4 N (2 at 2.01 and 2 at 2.03 Å) and 2 O at 2.52 Å [CuN₄O₂ octahedron, uneven bonds, angles 85 to 95°]", "C1 and C2": "2 H at 1.09 Å (108° apart), 1 N at 1.48 Å and 1 C at 1.51 Å (N–C–C 107 to 108°)", "O1, O2 and O3": "1 Cl at 1.44 to 1.45 Å", "O4": "1 Cl at 1.47 Å and 1 Cu at 2.52 Å (Cl–O–Cu 120°)", "Cl": "4 O (2 at 1.44, 1 at 1.45 and 1 at 1.47 Å)"}, "lowest_mixture_of_other_formulas": [{"formula": "NH4HCO3", "space_group": "Pccn", "share_of_atoms": 0.429, "formation_energy_eV_per_atom": -0.965, "structure_is_from": "the Materials Project"}, {"formula": "NH4Cl", "space_group": "P-43m", "share_of_atoms": 0.343, "formation_energy_eV_per_atom": -0.706, "structure_is_from": "the Materials Project"}, {"formula": "CO2", "space_group": "Pa-3", "share_of_atoms": 0.129, "formation_energy_eV_per_atom": -1.384, "structure_is_from": "the Materials Project"}, {"formula": "C3H3O3N3", "space_group": "C2/c", "share_of_atoms": 0.057, "formation_energy_eV_per_atom": -0.711, "structure_is_from": "the Materials Project"}, {"formula": "Cu", "share_of_atoms": 0.029}, {"formula": "C", "share_of_atoms": 0.014}], "energy_above_that_mixture_meV_per_atom": 600}, "measured": ["Measured at an unlisted temperature: a = 5.710 Å, b = 7.802 Å, c = 7.953 Å, α = 75.32°, β = 79.17° and γ = 77.97° (Maxcy and Turnbull, Acta Crystallographica C, 1999; COD 2009262). The relaxed volume is 7.6% smaller. In the measured cell, the relaxed fractional coordinates put every atom but H within 0.26 Å of its measured place, and every H within 0.35 Å. A measured place of H is often rough, above all where it was found with X-rays, which hardly see H and put it too near the atom that it is bonded to.", "Measured: volume 9.48 Å³/atom (293 K, diffraction)."], "notes_on_the_results": {"notes": ["DFT reaches this structure both by itself and after a learned potential has taken the relaxation's first steps. No distortion of lower symmetry was looked for, except any that an order of spins or orbitals brings, so the crystal may be unstable against one.", "Another state ties with parallel spins, which are shown by convention.", "The lowest orders that were compared lie within 1 meV per magnetic atom of each other, so in this method the crystal would order only below about 10 K, if at all, unless other pairs of spins couple more strongly.", "Its volume ends 8% smaller than in the measured structure from which it began. The calculation leaves out thermal and zero-point expansion.", "Through its 4 N and 2 O, Cu shares corners with 2 Cl. Through its 4 O, Cl shares a corner with 1 Cu. That count leaves out C.", "The strongest bonds, judged by their lengths, form separate CuC₄O₈N₄H₁₆Cl₂ groups, and the shortest contact between those is H–O at 2.08 Å. Between atoms other than H it is O–O at 2.93 Å.", "The relaxed crystal is itself among the listed phases, and the Materials Project or the COD lists a sample in its space group.", "The magnetic order is undecided, since the lowest states are too close to rank with confidence.", "The gap depends on the order: in r²SCAN+rVV10 and on the same k-points, another state, with opposed spins and no net moment, has a gap that is 0.05 eV wider.", "The band gap runs from the top of the valence bands at the zone-boundary point k = (0, 0.5, 0.5) in the majority spin to the bottom of the conduction bands at a point near k = (0.44, −0.17, 0.22) in the other. The least direct gap within one spin lies at the zone-boundary point k = (0.5, 0.5, 0). Here k is in the reciprocal axes of the conventional cell."]}, "run_times": {"relaxation_and_ground_state": ["The learned potential PET-MAD, first guess at the structure, which DFT may not use (35 atoms): 17 s on 4 vCPUs (AMD EPYC).", "r²SCAN+rVV10 single point, 14 runs: from 5 s (35 atoms, 24 k-points, light settings) to 12 s (35 atoms, 24 k-points, spin-polarised, light settings) on 16 vCPUs, summing to 1.8 min.", "r²SCAN+rVV10 relaxation, 5 runs (spin-polarised): from 12 s (35 atoms, 18 k-points, 10 steps) to 35 s (70 atoms, 72 k-points, 2 steps) on 16 vCPUs (AMD EPYC), summing to 1.9 min.", "r²SCAN+rVV10 single point with band energies, 2 runs (35 atoms, 144 k-points, spin-polarised): 30 s (bands at 130 k-points) and 35 s (bands at 105 k-points) on 16 vCPUs (AMD EPYC).", "Together these used 77 vCPU-minutes."]}}